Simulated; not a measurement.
{"formula": "Ba2InO4", "space_group": "I4/mmm", "property": "relaxed structure and formation energy", "method": {"name": "r²SCAN", "program": "dft", "known_error": "On oxides and halides in our tests, it missed measured formation enthalpies by 0.07 eV per atom and volumes by 1% on average. Its competing phases and elements may have used one too. Put on one zero, their energies agreed within 0.13 meV per atom in nine of ten, but about one magnetic run in fifty ended in another state."}, "notes": ["A learned potential took the relaxation's first steps, and DFT finished it. No distortion of lower symmetry was looked for, except any that an order of spins or orbitals brings, so the crystal may be unstable against one.", "The hull is built from a list of measured and predicted phases of these elements, in the same method. Most of those were relaxed by a learned potential and then loosely by DFT, which in a few left the potential's cell as it was.", "The states at the Fermi level are averaged over about 0.1 eV.", "A label such as O1 counts that element's sites, in the structure's order.", "The formation energy is relative to bcc Ba, tetragonal In and O₂ molecules.", "Our list of phases has no other structure of this formula, so none was compared.", "Without a U, r²SCAN can turn an insulating oxide or halide with moments into a metal.", "r²SCAN can give a metal moments that are too large, or that the real one lacks, and can choose the wrong order."], "values": {"formation_energy_eV_per_atom": -2.28, "energy_above_hull_meV_per_atom": 64, "cohesive_energy_eV_per_atom": 4.83, "band_gap_eV": 0.0, "states_at_fermi_level_per_eV_per_atom": 0.36, "unenhanced_sommerfeld_coefficient_mJ_per_K2_per_mol_of_atoms": 0.85, "density_g_per_cm3": 6.35, "volume_Å3_per_atom": 16.95, "magnetic_order": "ferromagnetic", "kind_of_order_is_decided_in_this_method": true, "net_moment_μB_per_formula_unit": 1.0, "dimensions_of_bonding": 3, "is_polar": false, "nearest_neighbours_Å": {"In–O": 2.11, "Ba–O": 2.58}, "neighbours": {"Ba": "9 O (1 at 2.58, 4 at 2.85 and 4 at 3.00 Å)", "In": "6 O (4 at 2.11 and 2 at 2.16 Å) [InO₆ octahedron]", "O1": "2 In at 2.11 Å (180° apart) and 4 Ba at 2.85 Å", "O2": "1 In at 2.16 Å and 5 Ba (1 at 2.58 and 4 at 3.00 Å)"}, "shortest_distances_of_other_pairs_Å": {"Ba–In": 3.54, "Ba–Ba": 3.81}, "lowest_mixture_of_other_formulas": [{"formula": "Ba3In2O6", "space_group": "I4/mmm", "share_of_atoms": 0.786, "formation_energy_eV_per_atom": -2.413, "structure_is_from": "the Materials Project"}, {"formula": "BaO2", "space_group": "I4/mmm", "share_of_atoms": 0.214, "formation_energy_eV_per_atom": -2.087, "structure_is_from": "the Materials Project"}], "energy_above_that_mixture_meV_per_atom": 64}, "structure": {"cell": {"a": 4.223, "c": 13.305}, "sites": [["Ba", "4e", 0, 0, 0.3566], ["In", "2a", 0, 0, 0], ["O", "4c", 0, 0.5, 0], ["O", "4e", 0, 0, 0.1625]], "relaxed_in": "r²SCAN", "before_relaxation": {"source": "a calculated one from the Alexandria database", "space_group": "I4/mmm", "cell": {"a": 4.295, "c": 13.477}, "sites": [["Ba", "4e", 0, 0, 0.3576], ["In", "2a", 0, 0, 0], ["O", "4c", 0, 0.5, 0], ["O", "4e", 0, 0, 0.163]]}}, "run_times": {"relaxation_and_ground_state": ["The learned potential PET-MAD, first guess at the structure, which DFT may not use (7 atoms): 15 s on 4 vCPUs (Intel Xeon).", "r²SCAN single point, 17 runs: from 4 s (7 atoms, 72 k-points, spin-polarised) to 58 s (14 atoms, 392 k-points, spin-polarised) on 4 vCPUs, summing to 4.2 min.", "r²SCAN single point, 3 runs (spin-polarised): from 6 s (7 atoms, 800 k-points) to 8 s (14 atoms, 128 k-points, light settings) on 16 vCPUs, summing to 22 s.", "r²SCAN relaxation (7 atoms, 288 k-points, spin-polarised, 6 steps): 41 s on 4 vCPUs (AMD EPYC 7R43).", "r²SCAN single point with band energies (7 atoms, 784 k-points, bands at 172 k-points, spin-polarised): 64 s on 4 vCPUs (Intel Xeon Platinum 8259CL).", "r²SCAN single point with band energies (7 atoms, 784 k-points, bands at 23 k-points, spin-polarised): 20 s on 16 vCPUs (Intel Xeon).", "Together these used 36 vCPU-minutes."]}}